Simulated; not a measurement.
{"molecule": "RhMe(CO)", "what": "The cross section and rate for the ionisation of carbonyl(methyl)rhodium by electrons, with its polarisability, in the gas", "formula": "C2H3ORh", "ligands": {"Me": "methyl", "CO": "carbonyl"}, "about": "Each species is calculated as one molecule in vacuum, in its lowest form found. Molecules are chosen to fill series, and some have never been made.", "series": ["The ions of MMe(CO), in the gas", "The ions of Rh(CO)X, in the gas", "The ions of RhMe(CO)ₙ, in the gas"], "method": {"structure": "The lowest form found of the neutral, a singlet, from starts that the learned potential OrbMol-v2 proposed. It was relaxed in ωB97X-D3(BJ), in PySCF.", "cross_section": "The binary-encounter-Bethe (BEB) model of Kim and Rudd (Phys. Rev. A 50, 3954), a formula with no fitted constant, on the binding and kinetic energies of Hartree–Fock orbitals from PySCF 2.15.1. Those are in def2-TZVP. The level with the largest share (95%) of the orbital that ωB97X-D3(BJ)'s ion lacks is moved to ωB97M-V's vertical ionisation energy, as is any that lies above that, and the others keep Hartree–Fock's energies, which are often too deep. The rates depend strongly on those levels, so they're rougher than the peak. It's the total over all the ions that a collision gives, but leaves out excitation followed by autoionisation. Orbitals of like energies are listed together. Atoms beyond Ne have that basis uncontracted, and SBKJC core potentials, after Huo and Kim (Chem. Phys. Lett. 319, 576). Ionisation from those cores is left out.", "on_G₀W₀'s_levels": "The same sum, on ωB97X-D3(BJ)'s orbitals in that basis, with their binding energies from PySCF's G₀W₀ (density-fitted, by analytic continuation), and with no level moved. Each estimates a band of the photoelectron spectrum, without spin–orbit coupling, though beyond about 20 eV a real band often breaks up into satellites. Levels that DFT puts deeper than 40 eV only keep DFT's energies, and are marked so. A level's make-up is Löwdin's, in the free atoms' orbitals.", "dipole_and_polarisability": "ωB97M-V without its VV10 term, in PySCF, with all electrons in x2c-TZVPPall and diffuse functions. The polarisability is the electronic part alone, from the dipole in small static fields."}, "checks_against_measurements": ["On 1 measured peak cross section of a transition metal's compound, BEB on Hartree–Fock's levels is off by 0.30 Å² (2.0%), but that is too few to judge. BEB on G₀W₀'s levels is off by 9.7%.", "The rates, and the cross sections away from the peak, aren't checked.", "On 23 measured first photoelectron bands of transition metals' compounds (mostly closed shells), G₀W₀ is off by a mean of 0.25 eV (2.6%) and at most 0.7 eV, which passes the limit of 5% that was set beforehand. Their deeper levels aren't checked.", "On 16 measured polarisabilities (of hydrides, halides, three metallocenes and OsO4), ωB97M-V is off by a mean of 0.31 Å³ (3.6%), which passes the limit of 6% that was set beforehand, as do its trends. It had no case like this one, so this counts as unchecked."], "vertical_ionisation_energy_eV": {"ωB97M-V": 7.81, "PBE0-D3(BJ)": 7.84, "r²SCAN-D4": 7.91, "B2GP-PLYP-D3(BJ)": 8.07, "CCSD(T)": 7.99}, "Hartree–Fock_orbitals_[binding_eV,kinetic_eV,electrons]": [[8.9, 57.6, 2, "moved to the ionisation energy"], [10.3, 70.1, 4], [11.0, 66.9, 2], [11.2, 46.9, 2], [14.7, 28.3, 2], [14.9, 31.3, 2], [17.0, 51.5, 4], [17.6, 55.5, 2], [21.5, 68.6, 2], [24.5, 33.8, 2], [40.4, 77.3, 2], [63.4, 64.5, 6], [100.7, 43.0, 2], [307.0, 436.1, 4], [561.4, 794.4, 2]], "BEB_cross_section_Å²": {"8 eV": 0.0284, "10 eV": 0.352, "12 eV": 1.03, "15 eV": 2.3, "20 eV": 4.67, "30 eV": 8.16, "50 eV": 11.1, "70 eV": 11.9, "100 eV": 11.8, "200 eV": 9.7, "500 eV": 5.9, "1000 eV": 3.63}, "its_peak": {"eV": 80, "Å²": 11.9}, "BEB_rate_coefficient_for_Maxwellian_electrons_m³_per_s": {"kT = 2 eV": {"value": 5.4e-16, "with_the_methods'_highest_and_lowest_ionisation_energies": [4.9e-16, 5.4e-16]}, "kT = 3 eV": {"value": 3.4e-15, "with_the_methods'_highest_and_lowest_ionisation_energies": [3.2e-15, 3.4e-15]}, "kT = 5 eV": {"value": 1.8e-14, "with_the_methods'_highest_and_lowest_ionisation_energies": [1.8e-14, 1.8e-14]}, "kT = 10 eV": {"value": 8.6e-14, "with_the_methods'_highest_and_lowest_ionisation_energies": [8.4e-14, 8.6e-14]}}, "on_G₀W₀'s_levels": {"G₀W₀_levels_[binding_eV,kinetic_eV,electrons,make-up]": [[7.7, 59.7, 2, "75% Rh 4d"], [8.2, 71.5, 2, "94% Rh 4d"], [9.0, 68.6, 2, "83% Rh 4d"], [9.4, 67.9, 2, "78% Rh 4d"], [10.9, 46.1, 2, "51% C 2p, 38% Rh 4d"], [14.0, 28.0, 2, "56% C 2p, 34% H 1s"], [14.1, 31.9, 2, "50% C 2p, 32% H 1s"], [15.4, 53.5, 6, "49% O 2p, 29% C 2p"], [18.5, 67.5, 2, "42% O 2p, 25% C 2s"], [21.9, 35.0, 2, "52% C 2s, 40% H 1s"], [34.2, 78.4, 2, "57% O 2s"], [55.4, 65.1, 4, "100% Rh 4p", "DFT's"], [56.3, 64.6, 2, "98% Rh 4p", "DFT's"], [89.0, 43.7, 2, "97% Rh 4s", "DFT's"], [281.0, 435.5, 4, "99% C 1s", "DFT's"], [524.5, 793.7, 2, "100% O 1s", "DFT's"]], "BEB_cross_section_Å²": {"8 eV": 0.0508, "10 eV": 0.748, "12 eV": 1.78, "15 eV": 3.35, "20 eV": 6.25, "30 eV": 10.2, "50 eV": 13.3, "70 eV": 14.0, "100 eV": 13.7, "200 eV": 11.2, "500 eV": 6.73, "1000 eV": 4.12}, "its_peak": {"eV": 76, "Å²": 14.0}, "BEB_rate_coefficient_for_Maxwellian_electrons_m³_per_s": {"kT = 2 eV": 9e-16, "kT = 3 eV": 5.2e-15, "kT = 5 eV": 2.6e-14, "kT = 10 eV": 1.1e-13}, "agreement": "Its first level, at 7.67 eV, is 2% below ωB97M-V's vertical ionisation energy without its spin–orbit shift. Its peak is 17% above that on Hartree–Fock's levels, and its rate at kT = 3 eV is 52% above theirs."}, "in_ωB97M-V": {"dipole_moment_D": 2.87, "mean_polarisability_Å³": 9.73}, "atoms_in_ωB97X-D3(BJ)_Å": "Rh 0.000 0.000 0.000; C -0.161 1.958 -0.219; H -0.165 2.280 -1.262; H 0.587 2.525 0.338; H -1.158 2.143 0.221; C 1.625 0.016 -0.736; O 2.664 0.086 -1.214", "run_times": ["ωB97X-D3(BJ) relaxations of a neutral species, with its vibrations, and its single points in four functionals and with spin–orbit coupling, and its ions at that structure, its Hartree–Fock orbitals and its dipole in small fields, in PySCF (7 atoms): 874 s on 4 vCPUs (Intel Xeon).", "a repeat of a neutral's Hartree–Fock orbitals, in PySCF (7 atoms): 16 s on 16 vCPUs (AMD EPYC).", "ωB97X-D3(BJ) single points of a neutral and its cation, with the neutral's Hartree–Fock orbitals and G0W0 levels, in PySCF (7 atoms): 20 s on 4 vCPUs (AMD EPYC)."]}